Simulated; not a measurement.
{"formula": "LaY2Sc2", "space_group": "P4/mbm", "property": "optical response and colour of a metal", "method": {"name": "r²SCAN", "program": "dft", "known_error": "In our tests on 21 metals, its reflectance near 633 nm missed the measured one by 4 percentage points in the median, but by 19 to 28 in copper, TiN and AuAl₂, and in an earlier test by 38 in VN."}, "notes": ["The spectrum is that of independent particles, without local fields or spin–orbit coupling. The free electrons' damping isn't calculated, but taken as 0.1 eV. The transitions between bands are smeared by 0.1 eV, and their lifetimes, which would smooth peaks and dips, are left out.", "A reflectance is a flat surface's at normal incidence, and the colour is that of its mirror reflection in daylight. They and ε are means over polarisations. The film is free-standing and has that mean ε, and the sunlight is AM1.5G. The sphere is far smaller than the wavelength, and a value for a range is a mean over photon energy.", "r²SCAN misplaces the f levels of La, so the transitions from or to them are unreliable.", "The lowest plasmon is taken as the first energy at which ε₁ rises through zero with an ε₂ under 2, or under 5 if that zero is sharp. The strongest peak of energy loss can lie far higher."], "values": {"unscreened_plasma_energy_of_free_electrons_eV": 1.99, "least_unscreened_plasma_energy_over_polarisations_eV": 1.84, "polarisation_of_plasmon_and_onset": "along c", "lowest_plasmon_eV": 7.4, "interband_onset_eV": null, "reflectance_percent": {"450 nm": 60, "550 nm": 61, "633 nm": 59, "650 nm": 59}, "permittivity_at_633_nm": {"ε1": -4.2, "ε2": 22}, "interband_ε2": {"0.5 eV": 59, "0.75 eV": 29, "1 eV": 29, "1.25 eV": 32, "1.5 eV": 32, "2 eV": 22, "3 eV": 8.9, "5 eV": 3.9}, "plasmonic_quality_−ε1/ε2_at_633_nm": 0.19, "colour_CIELAB": {"L*": 82, "a*": -2, "b*": 1, "C*": 2}, "sunlight_absorbed_by_an_opaque_piece_percent": 41, "daylight_through_a_10_nm_film_percent": 23, "width_of_hyperbolic_range_eV": 0.0, "absorption_of_a_small_sphere_in_water_um2_per_um3": {"400 to 700 nm": 19, "700 to 1350 nm": 4.5}, "mean_interband_ε2_from_800_to_2500_nm": 33}, "structure": {"cell": {"a": 9.223, "c": 3.655}, "sites": [["La", "2a", 0, 0, 0], ["Y", "4g", 0.1284, 0.6284, 0], ["Sc", "4h", 0.332, 0.832, 0.5]], "relaxed_in": "r²SCAN", "starting_structure": "a calculated one from the Alexandria database"}, "ground_state": {"method": "r²SCAN", "program": "dft", "energy_above_hull_meV_per_atom": 109, "magnetic_order": "none"}, "notes_on_the_results": {"notes": ["The free electrons' plasma energy is 1.99 eV (1.8 across c and 2.3 along c). The plasmon is given for light polarised along c, where the crystal conducts best. That polarisation's ε₁ first rises through zero at 0.31 eV, but with an ε₂ of 60 that is too damped to count as a plasmon. The lowest zero that is sharp, or has little loss, is the plasmon at 7.40 eV. By axis, the lowest plasmons are: 7.43 eV (a zero at 0.67 eV is too damped) across c and 7.40 eV (a zero at 0.31 eV is too damped) along c.", "Up to 8 eV, the mean ε₂ of the transitions between bands has a local peak of 7.3 at 4.4 eV. For light polarised along c, the ε₂ of the transitions between bands is already over 1 at 0.3 eV, the lowest energy that is looked at, so no onset is given. A clear window, in which it stays under 1 just above the plasmon, is looked for only where the plasmon lies under 5 eV.", "At 633 nm, depending on the polarisation, it reflects 61% across c and 56% along c, a contrast of 5 points.", "The absorption of a small sphere of it in water has no strong, clear peak between 0.5 and 5 eV, but rises to 134 μm² per μm³ by 5 eV. The sphere's plasmon needs ε₁ near −3.5 and a small ε₂.", "From 1.44 eV to 1.95 eV, ε₁ is negative for one polarisation and positive for another, and that is the widest of several such stretches. But to count as hyperbolic it has to be larger in size than ε₂ in both, and no such range is 0.05 eV wide. Within that stretch it comes nearest at 1.55 eV, where ε is −6.6 + 33i across c and 4.7 + 24i along c."]}, "run_times": {"this_property": ["r²SCAN single point with independent-particle optics (10 atoms, 192 k-points, 96-point k-mesh for the optics, 206 bands, k·p interpolation between the k-points): 3.4 min on 4 vCPUs (Intel Xeon)."]}}